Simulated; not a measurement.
{"formula": "BaSi(BO3)2", "space_group": "R-3", "property": "phonon spectrum", "method": {"name": "harmonic phonons by finite displacements in r²SCAN", "program": "The DFT code for the forces and phonopy 4.13 for the interpolation, with our own scripts for the force constants and sums", "known_error": "In our tests of r²SCAN on insulators without moments, the highest optical frequency at Γ, without any longitudinal shift, was typically 1.3% from the measured one (91 crystals) and the entropy at 298 K 1.2% (62), with nine in ten within about 6 and 4%, but one soft polar mode was 30% too low."}, "notes": ["The force constants are from frozen waves at 8 distinct wavevectors, on a superlattice that is at least 15 Å across.", "The LO–TO splitting is from Born charges and ε∞ found by perturbation theory with r²SCAN.", "The optical frequencies at Γ are without the shift of the longitudinal modes.", "The sums over the modes are given whether or not the crystal survives to each temperature, and leave out anharmonicity and thermal expansion.", "An instability between the calculated wavevectors could be missed, as could a weak one to a uniform strain.", "The Debye temperature is that of a Debye spectrum with the same mean frequency, and can lie far from the usual one, which rests on the sound waves.", "The dispersion's lines are in the reciprocal axes of the conventional cell, and run from Γ up to the wave that doubles the primitive cell. A point with * is interpolated, which is least sure for the lowest branches, and can make a real mode imaginary. At ζ = 0 the longitudinal modes have their shift for that direction.", "Wavevectors q are in the reciprocal axes of the conventional cell.", "The remaining notes are on the crystal's structure and ground state.", "The gap in r²SCAN is typically 20 to 30% too narrow, by our tests."], "values": {"has_imaginary_modes": false, "highest_frequency_cm-1": 1413, "optical_frequencies_at_gamma_cm-1": [119, 119, 134, 168, 168, 242, 332, 362, 362, 420, 420, 466, 505, 505, 545, 655, 655, 682, 682, 771, 777, 1036, 1048, 1245, 1245, 1262, 1262], "highest_longitudinal_frequency_at_gamma_cm-1": 1413, "frequencies_at_zone_boundary_cm-1": {"q = (0, 0, 3/2)": [68, 68, 91, 91, 129, 146, 161, 161, 243, 337, 372, 372, 404, 404, 468, 510, 510, 576, 652, 652, 688, 688, 780, 856, 1044, 1048, 1239, 1239, 1269, 1269], "q = (1/2, 0, 1/2)": [76, 95, 104, 114, 173, 211, 240, 288, 302, 325, 402, 413, 441, 447, 473, 481, 489, 565, 608, 673, 674, 716, 761, 766, 998, 1020, 1231, 1287, 1310, 1400], "q = (0, 1/2, 1)": [78, 90, 99, 123, 162, 207, 248, 287, 296, 316, 409, 426, 439, 445, 466, 478, 492, 577, 611, 670, 684, 693, 764, 768, 997, 1021, 1231, 1284, 1297, 1406]}, "dispersion_cm-1": {"(ζ, 0, 0)": {"ζ = 0": [0, 0, 0, 119, 134, 142, 168, 168, 242, 332, 362, 364, 420, 420, 466, 505, 545, 642, 655, 655, 682, 696, 771, 777, 1036, 1048, 1245, 1245, 1262, 1413], "ζ = 3/4": [70, 81, 96, 127, 162, 172, 203, 227, 283, 333, 360, 374, 431, 441, 462, 496, 547, 558, 635, 663, 678, 701, 771, 793, 1021, 1029, 1236, 1277, 1283, 1356], "ζ = 3/2": [78, 90, 99, 123, 162, 207, 248, 287, 296, 316, 409, 426, 439, 445, 466, 478, 492, 577, 611, 670, 684, 693, 764, 768, 997, 1021, 1231, 1284, 1297, 1406]}, "(ζ, ζ, 0)": {"ζ = 0": [0, 0, 0, 119, 134, 142, 168, 168, 242, 332, 362, 364, 420, 420, 466, 505, 545, 642, 655, 655, 682, 696, 771, 777, 1036, 1048, 1245, 1245, 1262, 1413], "ζ = 1/3*": [89, 93, 100, 139, 216, 221, 290, 296, 304, 346, 351, 369, 465, 467, 481, 485, 492, 506, 651, 668, 677, 685, 762, 762, 1005, 1005, 1261, 1277, 1292, 1408], "ζ = 1/2": [78, 90, 99, 123, 162, 207, 248, 287, 296, 316, 409, 426, 439, 445, 466, 478, 492, 577, 611, 670, 684, 693, 764, 768, 997, 1021, 1231, 1284, 1297, 1406]}, "(0, 0, ζ)": {"ζ = 0": [0, 0, 0, 119, 119, 168, 168, 194, 242, 340, 362, 362, 420, 420, 466, 505, 505, 580, 655, 655, 682, 682, 777, 857, 1045, 1048, 1245, 1245, 1262, 1262], "ζ = 3/4*": [43, 43, 76, 111, 111, 163, 163, 178, 243, 339, 366, 366, 411, 411, 467, 508, 508, 578, 653, 653, 686, 686, 778, 857, 1045, 1048, 1242, 1242, 1266, 1266], "ζ = 3/2": [68, 68, 91, 91, 129, 146, 161, 161, 243, 337, 372, 372, 404, 404, 468, 510, 510, 576, 652, 652, 688, 688, 780, 856, 1044, 1048, 1239, 1239, 1269, 1269]}}, "density_of_states": {"bin_width_cm-1": 100, "percent_of_modes": [9, 10, 10, 10, 15, 6, 13, 7, 0, 0, 6, 0, 10, 2, 2]}, "mean_frequency_cm-1": 566, "mean_frequency_by_element_cm-1": {"Ba": 100, "Si": 487, "B": 916, "O": 540}, "debye_temperature_of_the_mean_frequency_K": 1086, "widest_gap_cm-1": 183, "branch_groups": [{"branches": 22, "range_cm-1": [0, 716], "kinetic_energy_percent": {"O": 65, "Ba": 14, "Si": 13}}, {"branches": 2, "range_cm-1": [759, 857], "kinetic_energy_percent": {"B": 66, "O": 32}}, {"branches": 2, "range_cm-1": [997, 1048], "kinetic_energy_percent": {"O": 97}}, {"branches": 4, "range_cm-1": [1231, 1413], "kinetic_energy_percent": {"B": 71, "O": 29}}], "zero_point_energy_meV_per_atom": 105.3, "vibrational_free_energy_meV_per_atom": {"50 K": 105, "100 K": 104, "200 K": 97, "298 K": 86, "600 K": 20, "1000 K": -115}, "vibrational_entropy_J_per_K_mol_atoms": {"50 K": 1.0, "100 K": 3.6, "200 K": 9.0, "298 K": 14.2, "600 K": 26.7, "1000 K": 38.0}, "isochoric_heat_capacity_J_per_K_mol_atoms": {"50 K": 2.2, "100 K": 5.3, "200 K": 10.9, "298 K": 14.8, "600 K": 20.7, "1000 K": 23.1}, "isochoric_specific_heat_at_298_K_J_per_g_K": 0.523, "mean_on_site_force_constant_N_per_m": {"Ba": 103, "Si": 452, "B": 633, "O": 373}, "rms_displacement_along_one_axis_at_298_K_Å": {"Ba": 0.085, "Si": 0.065, "B": 0.069, "O": 0.083}, "rms_displacement_along_one_axis_at_0_K_Å": {"Ba": 0.037, "Si": 0.041, "B": 0.05, "O": 0.055}, "rms_displacement_by_axis_at_298_K_Å": {"Ba": {"c": 0.083, "perpendicular to c": 0.086}, "Si": {"c": 0.08, "perpendicular to c": 0.056}, "B": {"c": 0.079, "perpendicular to c": 0.063}, "O": {"c": 0.1, "perpendicular to c": 0.073}}}, "structure": {"cell": {"a": 4.76, "c": 16.853}, "sites": [["Ba", "3a", 0, 0, 0], ["Si", "3b", 0, 0, 0.5], ["B", "6c", 0, 0, 0.2232], ["O", "18f", 0.0097, 0.4391, 0.8953]], "relaxed_in": "r²SCAN", "starting_structure": "a calculated one from the Open Quantum Materials Database"}, "ground_state": {"method": "r²SCAN", "program": "dft", "energy_above_hull_meV_per_atom": 102, "magnetic_order": "none"}, "notes_on_the_results": {"notes": ["The zone's boundary is listed only where a wave doubles the cell. The softest mode there has 87% of its kinetic energy on Ba and 12% on O, and moves the atoms mostly perpendicular to c. Ba moves furthest."]}, "run_times": {"this_property": ["r²SCAN single point, 51 runs: from 5 s (10 atoms, 128 k-points) to 40 s (20 atoms, 64 k-points) on 4 vCPUs, summing to 17 min.", "r²SCAN single point, 60 runs (40 atoms, 32 k-points): 8 to 31 s each on 16 vCPUs, summing to 13 min.", "r²SCAN DFPT permittivity and Born charges with their ground state (10 atoms, 81 k-points, further k-points of its own for the field's response): 7 s on 16 vCPUs (Intel Xeon).", "phonopy, phonon spectrum and thermal properties from given force constants (10 atoms): 7 s on 4 vCPUs (Intel Xeon).", "phonopy, phonon density of states from given force constants (10 atoms): 3 s on 4 vCPUs (Intel Xeon).", "phonopy, phonon dispersion from given force constants (10 atoms): 2 s on 4 vCPUs (Intel Xeon).", "Together these used 4.7 vCPU-hours."]}}